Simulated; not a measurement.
{"material": "amorphous Al₆₈Ti₂₀Si₁₂ oxide", "family": "silicate glasses and oxynitrides", "design": {"base": "Al", "second": "Ti", "second_percent": 20, "third": "Si", "third_percent": 12, "fourth": null, "fourth_percent": 0, "nitrogen": 0}, "nominal_atomic_percent": {"Al": 25.56, "O": 62.41, "Si": 4.51, "Ti": 7.52}, "method": "The learned potential PET-MAD-S 1.6 cooled 6 melts of about 102 atoms (starting temperature 2900 to 3400 K) at 64 to 75 K/ps, with its pressure corrected to DFT's, to 45% of their starting temperature, and then to 300 K in a few ps. r²SCAN+rVV10 then relaxed each glass's atoms and volume at 0 K. Springs kept the hot anions from pairing. So fast a quench leaves more disorder than a real glass has, and the composition may really crystallise or unmix. VASP then calculated the cells in r²SCAN+rVV10 at one k-point, without spin. A cell counts as relaxed if no force is over 0.15 eV/Å. A learned potential proposes how the ions follow a strain or a field, and directions in which it slides are pinned. That can leave one cell's modulus a fifth too high. The moduli are Voigt's averages, an upper bound. Neighbours are counted within 1.32 times the cation's usual distance to its three nearest anions, and their means are over the cations. The mean bond length averages each kind of bond's median. The formation energy is from the elements' crystals and molecules, whose runs had their own cutoff and k-meshes, with no correction. The electrons' responses are plain r²SCAN's. The spectrum is of independent electrons on a finer mesh, with the empty bands raised by HSE06's shift. Tauc's line is fitted where α is 30,000 to 200,000 per cm, and no gap is given where it ends well below the cells' lowest transitions. The index is at 633 nm, from ε∞ in a finite field, with that spectrum's dispersion.", "check_against_measurements": {"summary": "Against measurements on dense films and bulk glasses of oxides and oxynitrides, this method's mean error, and its root-mean-square error in a change, were: density 1% low and 5% (45 cases); Young's modulus 18% low and 21% (29 cases); index 1% high and 3% (34 cases); dielectric constant κ 3% low and 37% (76 cases); Tauc gap 13% low and 23% (31 cases, and 1 with no value). Over amorphous materials of all sorts, they were 1% high and 2% for 50 bond lengths, and 1% high and 13% for 53 coordination numbers. No formation energy or thermal conductivity was compared.", "properties": {"density": {"bar": "met", "least_change_taken_as_resolved": "12%"}, "Young's modulus": {"bar": "missed, with an error in a change of 21% (23% among films), against a bar of 11% and 64% for predicting no change", "least_change_taken_as_resolved": "26%"}, "refractive index": {"bar": "missed, with an error in a change of 4.1% among films, against a bar of 3.5% and 19% for predicting no change", "least_change_taken_as_resolved": "7%"}, "dielectric constant κ": {"bar": "missed, with an error in a change of 37% (45% among films), against a bar of 15% and 90% for predicting no change", "least_change_taken_as_resolved": "45%"}, "Tauc gap": {"bar": "missed, with an error in a change of 23%, against a bar of 9% and 39% for predicting no change", "least_change_taken_as_resolved": "26%"}, "mean bond length": {"bar": "missed, with an error in a change of 2.7% among films, against a bar of 2% and 22% for predicting no change", "least_change_taken_as_resolved": "4%"}, "mean coordination number": {"bar": "missed, with an error in a change of 13% (15% among films), against a bar of 10% and 69% for predicting no change", "least_change_taken_as_resolved": "17%"}}}, "density_g_per_cm3": {"mean": 3.263, "standard_error": 0.065, "cells": 6}, "youngs_modulus_gpa": {"mean": 139.425, "standard_error": 6.356, "cells": 6}, "refractive_index": {"mean": 1.819, "standard_error": 0.026, "cells": 4}, "static_dielectric_constant": {"mean": 11.157, "standard_error": 1.38, "cells": 4}, "tauc_gap_ev": {"mean": 4.273, "standard_error": 0.08, "cells": 4}, "mean_coordination": {"mean": 4.729, "standard_error": 0.055, "cells": 6}, "mean_bond_length_angstrom": {"mean": 1.825, "standard_error": 0.005, "cells": 6}, "formation_energy_ev_per_atom": {"mean": -3.195, "standard_error": 0.005, "cells": 6}, "reuss_lower_bound_on_youngs_modulus_gpa": 128.575, "neighbours": {"Al": {"O": {"number": 4.622, "median_distance_angstrom": 1.813}}, "O": {"Al": {"number": 1.897, "median_distance_angstrom": 1.813}, "Si": {"number": 0.292, "median_distance_angstrom": 1.634}, "Ti": {"number": 0.661, "median_distance_angstrom": 1.944}}, "Si": {"O": {"number": 4.111, "median_distance_angstrom": 1.634}}, "Ti": {"O": {"number": 5.457, "median_distance_angstrom": 1.944}}}, "spectrum": {"note": "Near and below the gap it includes the defect states that so fast a quench leaves.", "photon_energy_ev": [3.3, 3.8, 4.3, 4.8, 5.3, 5.8, 6.3, 6.8, 7.3], "epsilon_2": [0.0, 0.003, 0.03, 0.218, 0.784, 1.371, 1.857, 1.815, 1.88]}, "notes_on_the_results": {"remarks": ["HSE06's highest filled and lowest empty levels at Γ, which may be a defect's, lie 4.36, 4.43, 4.18, 3.76 eV apart in the cells. It puts the six levels on each side of the gap 1.31 eV further apart, on average, than r²SCAN does.", "Tauc's line is fitted to the cells' mean r²SCAN spectrum of independent electrons, raised by that much, where α is 30,000 to 200,000 cm⁻¹. α first reaches 10,000 cm⁻¹ at 4.60 eV and 100,000 cm⁻¹ at 5.35 eV.", "The cells' own indices are 1.854, 1.804, 1.751, 1.864, and those cells' mean density is 3.273 g/cm³."]}, "run_times": ["melt and quench on the learned potential PET-MAD-S 1.6 (with VASP's single points, to correct its pressure), 6 runs (101 to 104 atoms): 3,014 to 3,911 s each on 4 vCPUs (Intel Xeon).", "r²SCAN+rVV10 relaxation in VASP, 6 runs (101 to 104 atoms): 348 to 1,207 s each on 16 vCPUs (AMD EPYC, Intel Xeon).", "r²SCAN response to a field in VASP, 4 runs (101 to 104 atoms): 551 to 1,240 s each on 16 vCPUs (AMD EPYC, Intel Xeon).", "r²SCAN+rVV10 force constants in VASP, 4 runs (101 to 104 atoms): 606 to 1,402 s each on 16 vCPUs (AMD EPYC).", "r²SCAN+rVV10 elastic constants in VASP, 6 runs (101 to 104 atoms): 950 to 1,171 s each on 16 vCPUs (AMD EPYC, Intel Xeon).", "HSE06 levels in VASP, 4 runs (101 to 104 atoms): 158 to 214 s each on 16 vCPUs (AMD EPYC).", "r²SCAN optical spectrum in VASP, 4 runs (101 to 104 atoms): 401 to 1,412 s each on 16 vCPUs (AMD EPYC, Intel Xeon)."]}